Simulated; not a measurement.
{"series": "Sharp joins with Al-terminated NiAl(001)", "what_changes": "the other conductor, and with it the match of the lattices", "about": "These values are gathered from the members' own records, and the series may have further members that aren't given here. A pair of members is compared in the methods that have both. The methods disagree on it if two put it in opposite orders, each by more than any stated margin, and it's otherwise too close to tell if one is within that margin. Signs are counted likewise. A percentage is null where the mean size is within the margin. Agreement between methods doesn't show that they're right.", "quantities": [{"quantity": "the specific resistance at 300 K, in fΩ m²", "methods_and_checks": ["Landauer transmission at zero bias between perfect leads, by plane-wave DFT, with every method on one structure. The value is 1/G − (1/G₁ + 1/G₂)/2, where G₁ and G₂ are the ballistic conductances of the two leads alone. This method missed its lab check. On sharp joins of 27 pairs of elemental metals, the main method differed from the resistances measured in cold, mostly sputtered multilayers by a factor of 1.8 on average, with 16 too high, and several off by over threefold. A magnet counted by a quarter of the sum of its two spins' resistances. Without the 4 pairs that mix most in those samples the mean factor was 1.6. Where two pairs' measurements differ by over 75%, it ordered them rightly 83% of the time. Through a layer of h-BN it was many orders of magnitude under the one measurement, whose transferred sheet may not have been in clean contact. We found no usable measurement for a conducting liner, a residue or a compound's join."], "members": [{"member": "Cu(001)", "note": "5:4 cells of Cu:NiAl, with their closest rows 27° apart and strains of up to 0.7%.", "r²SCAN": 0.616, "PBEsol": 0.586, "LAK": 0.64}, {"member": "Mo(001)", "note": "4:5 cells of Mo:NiAl, with their closest rows 27° apart and strains of up to 0.8%.", "r²SCAN": 1.92, "PBEsol": 1.82, "LAK": 2.02}], "agreement": {"margin": 0.02, "all methods": {"on_each_member's_sign": {"agree": 2, "disagree": 0}, "on_each_pair's_order": {"agree": 1, "disagree": 0}}, "PBEsol against r²SCAN": {"on_each_member's_sign": {"agree": 2, "disagree": 0}, "on_each_pair's_order": {"agree": 1, "disagree": 0}, "mean_difference": -0.065, "mean_absolute_difference_as_percent_of_the_mean_size": 5.1, "mean_absolute_difference_in_changes_between_members_as_percent_of_their_mean_size": 5.4}, "LAK against r²SCAN": {"on_each_member's_sign": {"agree": 2, "disagree": 0}, "on_each_pair's_order": {"agree": 1, "disagree": 0}, "mean_difference": 0.062, "mean_absolute_difference_as_percent_of_the_mean_size": 4.9, "mean_absolute_difference_in_changes_between_members_as_percent_of_their_mean_size": 5.8}}}, {"quantity": "the work of adhesion (the least, where several interfaces were parted), in J/m²", "methods_and_checks": ["Plane-wave DFT, at 0 K, with the other methods as single points. Works of adhesion missed our lab check, on 12 similar pairs, nearly all with Cu. Clean cells at 0 K differed from the measurements, most of which were made hot, by 99% of their size on average (10 too high)."], "members": [{"member": "Cu(001)", "note": "5:4 cells of Cu:NiAl, with their closest rows 27° apart and strains of up to 0.7%.", "r²SCAN": 2.87, "PBEsol": 3.03, "RPBE": 2.29}, {"member": "Mo(001)", "note": "4:5 cells of Mo:NiAl, with their closest rows 27° apart and strains of up to 0.8%.", "r²SCAN": 3.6, "PBEsol": 3.7, "RPBE": 3.06}], "agreement": {"margin": 0.05, "all methods": {"on_each_member's_sign": {"agree": 2, "disagree": 0}, "on_each_pair's_order": {"agree": 1, "disagree": 0}}, "PBEsol against r²SCAN": {"on_each_member's_sign": {"agree": 2, "disagree": 0}, "on_each_pair's_order": {"agree": 1, "disagree": 0}, "mean_difference": 0.13, "mean_absolute_difference_as_percent_of_the_mean_size": 4.0, "mean_absolute_difference_in_changes_between_members_as_percent_of_their_mean_size": 8.2}, "RPBE against r²SCAN": {"on_each_member's_sign": {"agree": 2, "disagree": 0}, "on_each_pair's_order": {"agree": 1, "disagree": 0}, "mean_difference": -0.56, "mean_absolute_difference_as_percent_of_the_mean_size": 17.3, "mean_absolute_difference_in_changes_between_members_as_percent_of_their_mean_size": 5.5}}}]}